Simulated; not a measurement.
{"material": "ZrO2 with La on 6.25% of the cation sites and compensating vacancies on 1.56% of the O sites, as a (001) film at +3% biaxial strain", "wanted": "its permittivity, stiffness and piezoelectric constants", "series": ["Fluorite oxides with 2 La on cation sites and 1 anion vacancy, in a cell of 32 formula units, as a (001) film at +3% strain: the host changes", "ZrO2 with 2 X on cation sites and 1 anion vacancy, in a cell of 32 formula units, as a (001) film at +3% strain: the element X changes", "ZrO2 with 2 La on cation sites and 1 anion vacancy, in a cell of 32 formula units, as a (001) film: the strain changes"], "method": "Plane-wave PAW DFT in our DFT code, at 0 K, in a neutral periodic cell of 32 formula units, Zr30La2O63, with a smooth cutoff centred at 570 eV (510 in HSE06). Structures were searched with the learned potential PET-MAD, and relaxed on the forces of r²SCAN+rVV10. The cations are in one fixed quasi-random arrangement. Vacancies and guest anions are on the lowest sites that a search of each stress-free phase found. The search for the tetragonal phase leans against forms in which Hf and Zr lose their eighth bond, so such a form can lie lower. The film is a bulk cell with no surfaces, whose plane is held at this strain from the same composition's stress-free polar phase (positive is tensile). It can stretch and shear out of that plane. The other phases are clamped to that plane, each in the lowest of the orientations that fit it best. One that wasn't found may last in an orientation that fits less well. Values in r²SCAN, PBEsol and LDA are each relaxed again in that functional, on its own lattice. Gaps are between the last filled and the first empty level on four k-points that include Γ, after a search for lower electronic states, and HSE06's are on the r²SCAN+rVV10 structures. Optical permittivities and Born charges are by perturbation theory, on k-points that our DFT code refines. The ions' harmonic response, the stiffness and the Berry phases are by finite differences on the k-point (¼, ¼, ¼).", "definitions": "Permittivities are relative and at fixed strain, stiffnesses are at fixed field, and piezoelectric constants are the proper ones. All are those of one domain, with no part from moving walls, hopping defects or a change of phase. Axes 1, 2 and 3 are x, y and z, which lie along or near each cell's a, b and c. In the polar phase a is the long axis, and c points along the polarisation as counted from the fluorite structure. The tetragonal phase has a cell like the fluorite's, and its fourfold axis is that of its largest shift, which is usually a. d33f is along the normal of the film, with the plane across it clamped. A mean is a third of the trace. Stiffnesses are the slopes of the stress in the strained state, and C13 is that of σ3. The effective polar frequency is that at which one vibration with all the Born charges' strength would give the ions' part of the permittivity. The shifts are means along axis 3, for a field or a strain along it, and linearity is tested only there. Coordinations are Hoppe's effective ones.", "known_errors": ["Mean errors of r²SCAN+rVV10 against measurements at room temperature, with marks that were set beforehand: monoclinic and polar fluorites' static permittivity, 17% on 4 values (mark 25%); bulk yttria-stabilised zirconia's static permittivity, 21% on 4 values (mark 20%) and 44% on 1 change with doping, which misses; doped tetragonal and cubic films' static permittivity, 41% on 6 values (mark 25%), which misses; yttria-stabilised zirconia's optical permittivity, 9% on 1 value (mark 10%).", "For HfO2 and its alloys alone, the sizes were off by these amounts: static permittivity −31 to +145% (8 values).", "For ZrO2 and its alloys alone, the sizes were off by these amounts: static permittivity −11 to +27% (6 values); optical permittivity +9% (1 value).", "Laboratories differ by up to about half on these permittivities. Stiffnesses, piezoelectric constants, strained films and uncompensated vacancies weren't checked against measurements.", "Against denser k-meshes, in one or two doped cells, the semilocal permittivities, stiffnesses and e33 moved by 0.2% at most, and the shears' e by under 2%, but the one k-point splits tetragonal HfO2's two equal principal values by up to 6%.", "In 16 polar cells VASP, along our DFT code's patterns of shifts, differed on average by 2.9% in the ions' part of ε33, 3.7% in e33 and 0.6% in C33.", "In 3 doped hafnias, the standard deviation between two or three quasi-random arrangements was 0 to 2% in the monoclinic phase's mean static permittivity, 1 to 5% in the polar one's, 18 to 39% in the tetragonal one's and 7 to 43% in e33.", "In 5 doped zirconias, the standard deviation between two or three quasi-random arrangements was 0 to 1% in the monoclinic phase's mean static permittivity, 1 to 10% in the polar one's, 2 to 7% in the tetragonal one's and 3 to 32% in e33."], "doubts": ["Some of these results are doubtful; see the notes after them."], "phases": {"polar orthorhombic (Pca2₁)": {"mean_static_permittivity": {"r²SCAN+rVV10": 30.6, "PBEsol": 32.4, "LDA": 29.3}, "static_permittivity_normal_to_the_film": {"r²SCAN+rVV10": 32.9, "PBEsol": 34.1, "LDA": 30.5}, "static_permittivity_11_22_33": {"r²SCAN+rVV10": [23.2, 35.7, 32.9], "PBEsol": [24.7, 38.3, 34.1], "LDA": [24.0, 33.3, 30.5]}, "mean_optical_permittivity": {"r²SCAN+rVV10": 4.97, "PBEsol": 5.42, "LDA": 5.43}, "e33_C_per_m2": {"r²SCAN+rVV10": -2.58, "PBEsol": -2.53, "LDA": -2.54}, "e31_C_per_m2": {"r²SCAN+rVV10": -4.09, "PBEsol": -4.05, "LDA": -3.01}, "e32_C_per_m2": {"r²SCAN+rVV10": -2.62, "PBEsol": -2.6, "LDA": -2.26}, "e15_C_per_m2": {"r²SCAN+rVV10": -0.82, "PBEsol": -0.85, "LDA": -0.65}, "e24_C_per_m2": {"r²SCAN+rVV10": 0.28, "PBEsol": 0.31, "LDA": 0.44}, "d33f_pm_per_V": {"r²SCAN+rVV10": -8.81, "PBEsol": -9.06, "LDA": -8.49}, "C11_C22_C33_GPa": {"r²SCAN+rVV10": [116, 301, 302], "PBEsol": [114, 291, 292], "LDA": [208, 320, 304]}, "C23_C13_C12_GPa": {"r²SCAN+rVV10": [91, 35, 13], "PBEsol": [89, 37, 15], "LDA": [101, 69, 55]}, "C44_C55_C66_GPa": {"r²SCAN+rVV10": [71, 35, 68], "PBEsol": [67, 29, 65], "LDA": [74, 53, 81]}, "gap_eV": {"r²SCAN+rVV10": 3.78, "PBEsol": 3.37, "LDA": 3.31, "HSE06": 4.85}, "lattice_constants_A": {"r²SCAN+rVV10": [5.459, 5.239, 5.046], "PBEsol": [5.443, 5.228, 5.031], "LDA": [5.396, 5.193, 4.979]}, "no_value": {"r²SCAN": "It relaxed to a structure nearer to the monoclinic phase. It ended 0.15 Å rms from the pure monoclinic phase, with 0 atoms over 0.7 Å from its sites, and 18% of the way to the tetragonal phase."}, "what_explains_them_in_r²SCAN+rVV10": {"angles_deg": [89.7, 90.1, 90.0], "volume_per_cation_site_A3": 36.08, "density_g_per_cm3": 5.785, "by_element": {"La": {"coordination": 6.6, "bond_A": 2.42, "bader_charge_e": 2.15, "mean_born_charge_e": 4.27, "shift_against_O_pm_per_MV_per_cm": 1.3, "shift_against_O_pm_per_percent_of_strain": -2.66}, "Zr": {"coordination": 6.2, "bond_A": 2.149, "bader_charge_e": 2.68, "mean_born_charge_e": 5.35, "shift_against_O_pm_per_MV_per_cm": 1.28, "shift_against_O_pm_per_percent_of_strain": -1.72}, "O": {"coordination": 3.1, "bond_A": 2.157, "bader_charge_e": -1.35, "mean_born_charge_e": -2.68}}, "mean_stress_in_the_plane_GPa": 9.6, "anions'_mean_polar_shift_A": 0.224, "vacancies'_and_guest_anions'_sites": [{"what": "anion vacancy", "bonded_sites": ["La", "Zr", "Zr"], "nearest_dopant_A": 2.1}], "effective_polar_frequency_per_cm": 260, "ions'_part_of_the_permittivity_33": {"linear": 28.0, "between fields of ±1 MV/cm": 28.1}, "with_the_ions_clamped": {"e33_C_per_m2": 0.52, "C33_GPa": 381}, "ions'_part_of_e33_C_per_m2": {"linear": -3.11, "between strains of ±0.5%": -3.11}}}, "tetragonal (P4₂/nmc)": {"not_found": "It distorted past our own limits for counting it as that phase. It ended 0.49 Å rms from the pure tetragonal phase, with 1 atom over 0.7 Å from its sites, and 16% of the way to the antipolar phase."}, "monoclinic (P2₁/c)": {"orientation": "It has its long axis (when stress-free) in the film's plane and its twofold axis in the film's plane.", "mean_static_permittivity": {"r²SCAN+rVV10": 21.2, "r²SCAN": 21.7, "PBEsol": 21.9, "LDA": 20.6}, "static_permittivity_normal_to_the_film": {"r²SCAN+rVV10": 23.5, "r²SCAN": 23.8, "PBEsol": 24.2, "LDA": 22.9}, "static_permittivity's_principal_values": {"r²SCAN+rVV10": [18.1, 22.0, 23.5], "r²SCAN": [18.6, 22.7, 23.8], "PBEsol": [18.8, 22.8, 24.2], "LDA": [17.6, 21.2, 23.0]}, "mean_optical_permittivity": {"r²SCAN+rVV10": 4.82, "r²SCAN": 4.79, "PBEsol": 5.23, "LDA": 5.23}, "gap_eV": {"r²SCAN+rVV10": 3.96, "r²SCAN": 4.02, "PBEsol": 3.5, "LDA": 3.44, "HSE06": 5.0}, "lattice_constants_A": {"r²SCAN+rVV10": [5.459, 5.239, 5.141], "r²SCAN": [5.476, 5.252, 5.156], "PBEsol": [5.443, 5.228, 5.136], "LDA": [5.396, 5.193, 5.096]}, "what_explains_them_in_r²SCAN+rVV10": {"angles_deg": [90.0, 99.0, 90.0], "volume_per_cation_site_A3": 36.31, "density_g_per_cm3": 5.749, "by_element": {"La": {"coordination": 6.1, "bond_A": 2.365, "bader_charge_e": 2.14, "mean_born_charge_e": 4.32, "shift_against_O_pm_per_MV_per_cm": 1.15}, "Zr": {"coordination": 6.5, "bond_A": 2.144, "bader_charge_e": 2.68, "mean_born_charge_e": 5.27, "shift_against_O_pm_per_MV_per_cm": 0.74}, "O": {"coordination": 3.3, "bond_A": 2.153, "bader_charge_e": -1.34, "mean_born_charge_e": -2.65}}, "mean_stress_in_the_plane_GPa": 3.3, "vacancies'_and_guest_anions'_sites": [{"what": "anion vacancy", "bonded_sites": ["La", "Zr", "Zr"], "nearest_dopant_A": 2.1}], "effective_polar_frequency_per_cm": 323, "ions'_part_of_the_permittivity_33": {"linear": 18.6, "between fields of ±1 MV/cm": 18.6}}}}, "changes": {"from": "ZrO2 with La on 6.25% of the cation sites and compensating vacancies on 1.56% of the O sites, as a (001) film at 0% biaxial strain", "the polar phase's static permittivity normal to the film": {"r²SCAN+rVV10": 4.0, "PBEsol": 4.3, "LDA": 2.4, "methods_agree_on_the_sign": "yes"}, "the polar phase's e33, in C/m²": {"r²SCAN+rVV10": -0.91, "PBEsol": -0.96, "LDA": -0.71, "methods_agree_on_the_sign": "yes"}, "the polar phase's d33 with its plane clamped, in pm/V": {"r²SCAN+rVV10": -3.94, "PBEsol": -4.37, "LDA": -3.2, "methods_agree_on_the_sign": "yes"}}, "r²SCAN+rVV10_structure_of_the_polar_phase": {"cell_A": [[10.918, 0.0, 0.0], [0.0, 10.478, 0.0], [-0.014, 0.045, 10.092]], "fractional_positions": {"La": "0.9947 0.9989 0.9978; 0.7561 0.5013 0.7525", "Zr": "0.9871 0.9934 0.4991; 0.0214 0.7508 0.7432; 0.0209 0.7516 0.2470; 0.9911 0.4912 0.0011; 0.9834 0.4951 0.4970; 0.0115 0.2593 0.7496; 0.0142 0.2620 0.2543; 0.7673 0.9918 0.7424; 0.7639 0.9991 0.2573; 0.7415 0.7698 0.0228; 0.7353 0.7597 0.4960; 0.7643 0.4935 0.2445; 0.7309 0.2518 0.9973; 0.7332 0.2554 0.4977; 0.4863 0.9906 0.9989; 0.4825 0.9955 0.4966; 0.4990 0.7623 0.7422; 0.5133 0.7541 0.2490; 0.4864 0.4903 0.0060; 0.4879 0.4884 0.5053; 0.5107 0.2493 0.7494; 0.5141 0.2558 0.2500; 0.2596 0.9924 0.7512; 0.2652 0.9946 0.2484; 0.2408 0.7520 0.9984; 0.2371 0.7560 0.4975; 0.2652 0.4869 0.7478; 0.2678 0.4929 0.2537; 0.2345 0.2605 0.0049; 0.2331 0.2538 0.5007", "O": "0.8438 0.8493 0.8720; 0.8985 0.8636 0.6286; 0.8536 0.8701 0.3839; 0.8804 0.8480 0.1383; 0.9451 0.5960 0.8276; 0.8333 0.6083 0.5630; 0.9339 0.5930 0.3171; 0.8139 0.5906 0.0585; 0.8659 0.3450 0.8835; 0.8930 0.3614 0.6223; 0.8525 0.3652 0.3771; 0.8966 0.3716 0.1337; 0.9215 0.0964 0.8020; 0.8132 0.0903 0.5654; 0.9315 0.0981 0.3248; 0.8102 0.1026 0.0882; 0.6018 0.8537 0.8844; 0.6386 0.8822 0.6302; 0.6014 0.8838 0.3796; 0.6393 0.8978 0.1321; 0.5860 0.6403 0.5997; 0.6847 0.6579 0.3244; 0.5775 0.6502 0.0806; 0.5990 0.3735 0.8814; 0.6317 0.3734 0.6209; 0.6063 0.3906 0.3730; 0.6427 0.3849 0.1257; 0.6731 0.1392 0.8330; 0.5676 0.1460 0.5797; 0.6746 0.1547 0.3303; 0.5619 0.1530 0.0792; 0.3577 0.8596 0.8716; 0.3875 0.8629 0.6194; 0.3542 0.8621 0.3717; 0.3975 0.8597 0.1222; 0.4553 0.5948 0.8338; 0.3310 0.6010 0.5848; 0.4348 0.5977 0.3356; 0.3283 0.5963 0.0829; 0.3556 0.3635 0.8781; 0.3908 0.3596 0.6284; 0.3580 0.3628 0.3804; 0.3905 0.3590 0.1295; 0.4274 0.0892 0.8263; 0.3178 0.0972 0.5804; 0.4286 0.0964 0.3279; 0.3176 0.0916 0.0751; 0.1199 0.8719 0.8649; 0.1450 0.8889 0.6186; 0.1038 0.8856 0.3738; 0.1535 0.8774 0.1300; 0.1938 0.6448 0.8287; 0.0791 0.6503 0.5753; 0.1835 0.6516 0.3285; 0.0718 0.6559 0.0739; 0.1102 0.3847 0.8777; 0.1434 0.3868 0.6280; 0.1080 0.3885 0.3786; 0.1469 0.4027 0.1269; 0.1724 0.1452 0.8372; 0.0684 0.1555 0.5758; 0.1817 0.1525 0.3305; 0.0769 0.1789 0.0877"}}, "notes_on_the_results": {"doubts": ["The polar phase's softest strain has a modulus of 30 GPa in r²SCAN+rVV10, 25 GPa in PBEsol and 48 GPa in LDA, so the constants d that involve it are uncertain."]}, "run_times": ["one phase's search with PET-MAD, and its r²SCAN+rVV10 relaxations in our DFT code, 6 runs (95 atoms): 707 to 3,604 s each on 4 vCPUs (AMD EPYC).", "one phase's r²SCAN+rVV10 relaxations in our DFT code as a clamped film, with starts and steps from PET-MAD, 3 runs (95 atoms): 178 to 199 s each on 8 vCPUs (AMD EPYC, Intel Xeon).", "r²SCAN+rVV10 relaxations and responses to fields and strains, for 2 phases, in our DFT code (95 atoms): 1,795 s on 16 vCPUs (AMD EPYC).", "the phases relaxed again in r²SCAN, in our DFT code, with steps from PET-MAD (95 atoms): 760 s on 8 vCPUs (Intel Xeon).", "r²SCAN relaxations and responses to fields and strains, for 1 phase, in our DFT code (95 atoms): 442 s on 16 vCPUs (Intel Xeon).", "the phases relaxed again in PBEsol, in our DFT code, with steps from PET-MAD (95 atoms): 126 s on 8 vCPUs (AMD EPYC).", "PBEsol relaxations and responses to fields and strains, for 2 phases, in our DFT code (95 atoms): 931 s on 16 vCPUs (AMD EPYC).", "the phases relaxed again in LDA, in our DFT code, with steps from PET-MAD (95 atoms): 234 s on 8 vCPUs (Intel Xeon).", "LDA relaxations and responses to fields and strains, for 2 phases, in our DFT code (95 atoms): 648 s on 16 vCPUs (AMD EPYC).", "HSE06 single points in our DFT code, with a search for lower electronic states (95 atoms): 338 s on 16 vCPUs (AMD EPYC)."]}